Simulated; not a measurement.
{"formula": "ScRh2B3", "space_group": "Cmcm", "property": "electric field gradients and quadrupole couplings", "method": {"name": "r²SCAN", "program": "dft", "known_error": "In our tests on 74 crystals, 83 quadrupole couplings of various elements lay typically 10% from the measured ones, and within 25% four times in five, though small ones can be far off."}, "notes": ["The gradients are for atoms at rest. Vzz is the tensor's principal value of largest size. A coupling is the size of eQVzz/h, for the isotope's tabulated quadrupole moment Q (Stone, IAEA, INDC(NDS)-0833, 2021). A site's number counts its element's sites in the structure's order."], "caution": "Some of these results are doubtful; see the notes after them.", "values": {"sites": {"Sc": {"Vzz_1e21_V_per_m2": 0.52, "asymmetry": 0.58, "isotope": "45Sc", "quadrupole_coupling_size_MHz": 2.78, "highest_NQR_line_MHz": 0.575}, "Rh1": {"Vzz_1e21_V_per_m2": -7.44, "asymmetry": 0.34}, "Rh2": {"Vzz_1e21_V_per_m2": 3.79, "asymmetry": 0.35}, "B1": {"Vzz_1e21_V_per_m2": -0.76, "asymmetry": 0.47, "Vzz_axis": "along a", "isotope": "11B", "quadrupole_coupling_size_MHz": 0.749, "highest_NQR_line_MHz": 0.388}, "B2": {"Vzz_1e21_V_per_m2": 1.07, "asymmetry": 0.18, "Vzz_axis": "at 73° to its shortest bond (to B)", "isotope": "11B", "quadrupole_coupling_size_MHz": 1.05, "highest_NQR_line_MHz": 0.526}}}, "structure": {"cell": {"a": 3.122, "b": 15.561, "c": 5.277}, "sites": [["Sc", "4c", 0, 0.3686, 0.25], ["Rh", "4a", 0, 0, 0], ["Rh", "4c", 0, 0.1506, 0.25], ["B", "4c", 0, 0.5565, 0.25], ["B", "8f", 0, 0.2441, 0.5824]], "relaxed_in": "r²SCAN", "starting_structure": "a guess, made by putting other elements into another crystal's structure, and relaxing or resizing it with learned potentials"}, "ground_state": {"method": "r²SCAN", "program": "dft", "energy_above_hull_meV_per_atom": 15, "magnetic_order": "none"}, "notes_on_the_results": {"notes": ["By Löwdin's projections, B1's p orbital along the axis of Vzz holds 0.91 electrons, and the two across it 0.82 each on average; B2's p orbital along the axis of Vzz holds 0.86 electrons, and the two across it 0.89 each on average. These counts move charge from anions to cations, so they compare only between sites with like neighbours, and to about 0.03 electron. In our tests an imbalance of under 0.2 electron followed the gradient poorly.", "At Sc, Rh1 and Rh2, a coarser mesh of k-points may change the gradient by up to a quarter, or by 0.04 × 10²¹ V/m² where it is small."]}, "run_times": {"this_property": ["r²SCAN single point with electric field gradients, 2 runs (12 atoms): 10 s (864 k-points) and 13 s (1,440 k-points) on 16 vCPUs (AMD EPYC).", "r²SCAN single point (12 atoms, 864 k-points): 11 s on 16 vCPUs (AMD EPYC).", "Together these used 9.1 vCPU-minutes."]}}